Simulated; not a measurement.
{"formula": "AuSn4", "space_group": "Ccce", "property": "electron–phonon coupling and superconductivity", "method": {"name": "Harmonic phonons and their coupling to the electrons by linear response in PBEsol, with spin–orbit coupling, and then the isotropic Eliashberg equations, with an assumed μ* of 0.13, the conventional value (arXiv:cond-mat/9604124), which we take at the phonons' root mean square energy", "program": "dft", "known_error": "In our tests on 11 heavy superconductors it gave 0.4 to 3.4 times the measured transition temperatures, and typically 0.8 times."}, "notes": ["The mesh of phonons stands for a supercell 13 Å wide. The electrons' smearing of 0.4 eV, with which the phonons were calculated, can hide a weak charge-density wave. For the sums over the Fermi surface, the phonons and their coupling were interpolated onto a much denser mesh.", "Our own script gets the gap at 0 K, which is Δ and not 2Δ, from the isotropic transition by Mitrović's fit, the coherence length from that gap, and the penetration depth from λ and the plasma energy, as means over directions for a crystal without defects.", "It's in PBEsol since we don't run r²SCAN's linear response with spin–orbit coupling.", "The remaining notes are on the crystal's structure and ground state.", "r²SCAN puts grey tin, the reference for Sn, about 0.1 eV per atom too far below white tin, the metal (against the real difference in Mehl et al., arXiv:2010.07168). So a metal's formation energy can be about 0.1 eV too high for each Sn atom, as our fit to measured intermetallics also finds, with a wide scatter. That changes its energy above the hull only where elemental Sn is a competing phase."], "caution": "Some of these results are doubtful; see the notes after them.", "structure": {"origin_choice": 2, "cell": {"a": 6.577, "b": 11.854, "c": 6.538}, "sites": [["Au", "4a", 0, 0.25, 0.25], ["Sn", "16i", 0.1647, 0.1194, 0.5852]], "relaxed_in": "r²SCAN", "starting_structure": "a calculated one from the Materials Project"}, "values": {"electron_phonon_coupling_lambda": 0.69, "lambda_by_the_element_that_moves": {"Au": 0.16, "Sn": 0.53}, "three_lowest_branches_share_of_lambda_percent": 25, "most_strongly_coupled_share_of_the_zone_that_gives_half_of_lambda_percent": 46, "superconducting_temperature_K": 1.9, "superconducting_temperature_at_other_mu_star_K": {"0.10": 2.6, "0.16": 1.3}, "superconducting_temperature_anisotropic_K": 1.9, "superconducting_temperature_by_mcmillans_formula_K": 2.1, "superconducting_temperature_by_allen_and_dynes_formula_K": 2.2, "superconducting_gap_meV": 0.3, "gap_spread_percent": 26, "london_penetration_depth_nm": 49, "coherence_length_nm": 320, "sommerfeld_coefficient_with_phonon_enhancement_mJ_per_K2_per_mol_of_formula_units": 8.9, "states_of_both_spins_at_fermi_level_per_eV_per_atom": 0.44, "plasma_energy_eV": 5.2, "root_mean_square_fermi_speed_1e6_m_per_s": 0.76, "coupling_weighted_logarithmic_mean_phonon_energy_meV": 7.1, "coupling_weighted_root_mean_square_phonon_energy_meV": 9.4, "lambda_times_mean_square_phonon_energy_meV2": 62, "phonon_energy_below_which_half_of_lambda_lies_meV": 6.9, "highest_phonon_energy_meV": 18}, "measured": ["The measured superconducting critical temperature is 2.42 K, by heat capacity, on a single crystal, for the crystal whose published structure has space group Aea2 (Shen et al., Communications Materials, 2020).", "Measured on AuSn4 (orthorhombic, Aea2): superconducting temperature 2.38 K."], "ground_state": {"method": "r²SCAN", "program": "dft", "energy_above_hull_meV_per_atom": 85, "magnetic_order": "none"}, "notes_on_the_results": {"notes": ["Those differ slightly, which adds to the error of any difference between the runs, and can by itself fail a check.", "The values aren't for the structure given, but for the one to which it relaxes again in PBEsol without spin–orbit coupling, where its volume is 2.4% smaller.", "The anisotropic transition temperature is from equations that let the gap vary over the Fermi surface, and follow the density of states away from the Fermi level. At a quarter of that temperature, the middle 90% of the states at the Fermi level have gaps of 0.26 to 0.34 meV, a spread of 26% of their mean.", "With an eighth of the points on the mesh for the Fermi surface, λ comes out within 1%, and the transition within 0.1 K. The full mesh's density of states is within 3% of the converged one. There were 2 runs, in which the phonons' mesh, the k-points and the Fermi surface's mesh stood for supercells of the following widths. At 11, 34 and 91 Å, the softest phonons depended much on their interpolation, and λ was 0.71. The run at 13, 39 and 105 Å gave this result. At q = (0.5, 0.5, 0) and q = (0.5, 0.5, 0.5) in the reciprocal axes of the cell that is given, where a distortion would double the primitive cell, the phonons are merely interpolated, so an instability there could be missed."]}, "run_times": {"this_property": ["PBEsol single point, 2 runs (10 atoms): 9 s (36 k-points) and 21 s (360 k-points) on 4 vCPUs (AMD EPYC).", "PBEsol relaxation (10 atoms, 144 k-points, 6 steps): 21 s on 4 vCPUs (AMD EPYC).", "PBEsol relaxation (10 atoms, 360 k-points, 4 steps): 15 s on 16 vCPUs (AMD EPYC).", "PBEsol+SOC DFPT electron–phonon coupling with its ground state, Boltzmann resistivity and Eliashberg equations (10 atoms, 162 k-points, 6-point q-mesh, 3,072-point fine k- and q-mesh): 11 h on 60 vCPUs (Intel Xeon).", "PBEsol+SOC DFPT electron–phonon coupling with its ground state, Boltzmann resistivity and Eliashberg equations (10 atoms, 216 k-points, 8-point q-mesh, 4,096-point fine k- and q-mesh): 4.8 h on 60 vCPUs (Intel Xeon).", "Together these used 963 vCPU-hours."]}}